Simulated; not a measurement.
{"formula": "Cs2NaTlSb2", "space_group": "Ibam", "property": "Bader charges", "method": {"name": "r²SCAN+rVV10, with Bader's analysis of the density", "program": "our DFT code", "known_error": "In our tests on over 100 crystals, our DFT code's and VASP's mean charges of an element differed by 0.01 e in the median, and by about 0.3 e at most, in perchlorates, where our DFT code's match a calculation with all the electrons."}, "notes": ["A Bader charge is not an oxidation state: in a salt it's usually smaller, and in an alloy it also counts how the atoms share the space.", "Our own script averages the atoms' charges, and gives any maximum of the density on a bond between two like atoms of a non-metal or metalloid to those atoms.", "The values leave out spin–orbit coupling.", "The remaining notes are on the crystal's structure and ground state.", "The ground state's two gaps alone don't show whether spin–orbit coupling has inverted the bands.", "With spin–orbit coupling a gap in r²SCAN+rVV10 is usually too narrow, unless the bands are inverted, so it needn't be nearer the real one than the gap without."], "caution": "The crystal's structure or ground state is in some doubt; see the notes after the results.", "structure": {"cell": {"a": 7.41, "b": 17.164, "c": 7.42}, "sites": [["Cs", "8j", 0.24, 0.1702, 0], ["Na", "4a", 0, 0, 0.25], ["Tl", "4b", 0.5, 0, 0.25], ["Sb", "8j", 0.2247, 0.4041, 0]], "relaxed_in": "r²SCAN+rVV10", "starting_structure": "a calculated one from the Open Quantum Materials Database"}, "values": {"mean_charges_e": {"Cs": 0.69, "Na": 0.8, "Tl": 0.07, "Sb": -1.13}, "mean_basin_volumes_Å3": {"Cs": 43.0, "Na": 10.9, "Tl": 29.4, "Sb": 54.0}}, "ground_state": {"method": "r²SCAN+rVV10", "program": "our DFT code", "energy_above_hull_meV_per_atom": 0, "magnetic_order": "none"}, "notes_on_the_results": {"notes": ["The remaining notes are on the crystal's structure and ground state.", "In r²SCAN+rVV10, a gap as narrow as this crystal's is often half the real one, or less."]}, "run_times": {"this_property": ["Our DFT code, r²SCAN+rVV10 single point with Bader charges (12 atoms, 75 k-points): 55 s on 4 vCPUs (Intel Xeon)."]}}